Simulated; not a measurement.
{"formula": "CeU2S5", "space_group": "Pna2_1", "property": "magnetic ground state among collinear orders", "method": {"name": "r²SCAN", "program": "dft", "known_error": "On compounds of Ce, Yb and the actinides in our tests, it told rightly whether a magnet has a net moment or is an antiferromagnet in 29 of 41, and gave moments to 30 of 43 that have no magnetic order. Its competing phases and elements may have used any of our builds. Put on one zero, their energies agreed within 0.13 meV per atom in nine of ten, but about one magnetic run in fifty ended in another state."}, "notes": ["The moments are spins alone, and a site's is that within a sphere whose radius is about 0.4 of its atom's shortest bond.", "A label such as U1 counts that element's sites, in the structure's order.", "The values with spin–orbit coupling rest on a further run, with no atom moved and the spins started along c. All the others leave it out. A small change in Ce's spin doesn't show that the coupling matters little.", "r²SCAN leaves the 4f electron of trivalent Ce at the Fermi level, which can make an insulator a metal. A partly filled 4f shell has several states in r²SCAN, and a calculation can end in one that is up to 0.1 eV per atom above the lowest.", "A partly filled 5f shell has several states in r²SCAN, and a calculation can end in one that is up to 0.1 eV per atom above the lowest, with another gap and another ranking of the magnetic orders.", "The moments on uranium are the spins alone, without the orbital moment, which opposes the spin and is usually as large or larger. The real moments on uranium, and their order, may be quite different, or they may vanish.", "r²SCAN puts the filled 5f levels of uranium too high and the empty ones too low, so the real gap may be much wider than r²SCAN's.", "The moment on Ce is the spin alone, without the orbital moment, which opposes the spin and is usually larger."], "caution": "Some of these results are doubtful; see the notes after them.", "values": {"magnetic_order": "ferromagnetic", "kind_of_order_is_decided_in_this_method": true, "net_moment_μB_per_formula_unit": 6.0, "magnetisation_T": 0.38, "site_moments_μB": {"Ce": 1.02, "U1": 1.97, "U2": 2.53, "S1": -0.04, "S2": -0.06, "S3": -0.07, "S4": -0.05, "S5": -0.04}, "with_spin_orbit": {"sizes_of_spin_moments_μB": {"Ce": 1.01, "U": {"from": 1.85, "to": 2.39}}, "net_spin_moment_μB_per_formula_unit": 5.76}, "without_it_on_the_same_k_points": {"sizes_of_spin_moments_μB": {"Ce": 1.02, "U": {"from": 1.97, "to": 2.53}}, "net_spin_moment_μB_per_formula_unit": 6.0}}, "structure": {"cell": {"a": 11.945, "b": 7.511, "c": 8.119}, "sites": [["Ce", "4a", 0.1763, 0.0241, 0], ["U", "4a", 0.009, 0.5723, 0.2455], ["U", "4a", 0.178, 0.0191, 0.4976], ["S", "4a", 0.0006, 0.9563, 0.2458], ["S", "4a", 0.0949, 0.6655, 0.5403], ["S", "4a", 0.0992, 0.6579, 0.9568], ["S", "4a", 0.1868, 0.3305, 0.2459], ["S", "4a", 0.215, 0.3025, 0.7464]], "relaxed_in": "r²SCAN", "starting_structure": "a calculated one from the Materials Project"}, "ground_state": {"method": "r²SCAN", "program": "dft", "energy_above_hull_meV_per_atom": 0}, "notes_on_the_results": {"notes": ["By their coarse meshes of k-points, the list's energies can be several meV off.", "The pairs of U spins that S bridges at over 140° are U–S–U at 5.36 to 5.89 Å (146 to 167°).", "This is the lowest state found from 20 collinear starts. The list's distances and energies, per Ce or U atom, are from rougher runs with fewer k-points, on the structure relaxed from parallel spins. The list leaves out further states, from +16.7 up.", "The ground state's band edges weren't searched for again with spin–orbit coupling, so its gap with that may be too wide."]}}